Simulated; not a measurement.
{"formula": "Ca2PbNpO6", "space_group": "R3", "property": "electric field gradients and quadrupole couplings", "method": {"name": "r²SCAN+U (U = 1 eV on Np)", "program": "dft", "known_error": "In our tests on 74 crystals, none a known magnet or with a U, 83 quadrupole couplings lay typically 10% from the measured ones, but small ones can be far off, and in four salts with nearly degenerate d orbitals Fe's Mössbauer splittings were mostly 1.6 to 3 times too large."}, "notes": ["The gradients are for atoms at rest. Vzz is the tensor's principal value of largest size. A coupling is the size of eQVzz/h, for the isotope's tabulated quadrupole moment Q (Stone, IAEA, INDC(NDS)-0833, 2021). A site's number counts its element's sites in the structure's order.", "Spin–orbit coupling is left out, which can move the gradients at and beside Pb and Np. In our tests it moved some heavy elements' by next to nothing, and Bi's in Bi₂Se₃ by over half.", "We haven't compared a gradient at Pb with measurement, so the known error doesn't cover it.", "The gradients are those of the magnetic state, whose order, uneven filling of the orbitals or slight distortion can give a site a gradient or an asymmetry that the structure's symmetry forbids. Where it makes a site's atoms differ, the largest is given. An NQR line leaves out the hyperfine field of that order, which would split it.", "The remaining notes are on the crystal's structure and ground state.", "The ground state's moments on neptunium are the spins alone, without the orbital moments that spin–orbit coupling brings. The real moments on neptunium, and their order, may be quite different, or they may vanish.", "With spin–orbit coupling a gap in r²SCAN+U is usually too narrow, so it needn't be nearer the real one than the gap without.", "r²SCAN+U can choose the wrong magnetic order, or give one to a crystal that really has none."], "caution": "The crystal's structure or ground state is in some doubt; see the notes after the results.", "structure": {"cell": {"a": 5.889, "c": 15.576}, "sites": [["Ca", "3a", 0, 0, 0], ["Ca", "3a", 0, 0, 0.4852], ["Pb", "3a", 0, 0, 0.2144], ["Np", "3a", 0, 0, 0.6948], ["O", "9b", 0.0098, 0.7326, 0.6094], ["O", "9b", 0.0155, 0.3726, 0.4271]], "relaxed_in": "r²SCAN+U (U = 1 eV on Np)", "starting_structure": "a calculated one from the Alexandria database"}, "values": {"sites": {"Ca1": {"Vzz_1e21_V_per_m2": 2.66, "asymmetry": 0.0, "isotope": "43Ca", "quadrupole_coupling_size_MHz": 2.62, "highest_NQR_line_MHz": 0.562}, "Ca2": {"Vzz_1e21_V_per_m2": 0.99, "asymmetry": 0.0, "isotope": "43Ca", "quadrupole_coupling_size_MHz": 0.98, "highest_NQR_line_MHz": 0.21}, "Pb": {"Vzz_1e21_V_per_m2": 9.43, "asymmetry": 0.0}, "Np": {"Vzz_1e21_V_per_m2": null}, "O1": {"Vzz_1e21_V_per_m2": 3.24, "asymmetry": 0.38, "Vzz_axis": "at 18° to its shortest bond (to Np)", "isotope": "17O", "quadrupole_coupling_size_MHz": 2.01, "highest_NQR_line_MHz": 0.587}, "O2": {"Vzz_1e21_V_per_m2": 2.94, "asymmetry": 0.23, "Vzz_axis": "at 19° to its shortest bond (to Np)", "isotope": "17O", "quadrupole_coupling_size_MHz": 1.82, "highest_NQR_line_MHz": 0.54}}}, "ground_state": {"method": "r²SCAN+U", "program": "dft", "energy_above_hull_meV_per_atom": 65, "magnetic_order": "antiferromagnetic"}, "notes_on_the_results": {"notes": ["In 10²¹ V/m², Vzz comes out as +8.75 (asymmetry 0.00) at Np. That isn't given as a value, since the f shell may be partly filled, and this calculation can't be relied on for which of its orbitals are filled.", "By Löwdin's projections, O1's p orbital along the axis of Vzz holds 1.53 electrons, and the two across it 1.66 each on average; O2's p orbital along the axis of Vzz holds 1.54 electrons, and the two across it 1.66 each on average. These counts move charge from anions to cations, so they compare only between sites with like neighbours, and to about 0.03 electron. In our tests an imbalance of under 0.2 electron followed the gradient poorly.", "The remaining notes are on the crystal's structure and ground state.", "The electrons with a U may settle in several states, and this is the lowest that a search found in this cell."]}, "run_times": {"this_property": ["r²SCAN+U single point with electric field gradients (20 atoms, 200 k-points, spin-polarised): 3.1 min on 16 vCPUs (Intel Xeon).", "r²SCAN+U single point (20 atoms, 200 k-points, spin-polarised): 1.7 min on 16 vCPUs (AMD EPYC).", "Together these used 76 vCPU-minutes."]}}